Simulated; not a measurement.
{"formula": "Cs4PaNp3S12", "space_group": "Im-3m", "property": "magnetic ground state among collinear orders", "method": {"name": "r²SCAN+rVV10", "program": "dft", "known_error": "On compounds of Ce, Yb and the actinides in our tests, it told rightly whether a magnet has a net moment or is an antiferromagnet in 29 of 41, and gave moments to 30 of 43 that have no magnetic order."}, "notes": ["The moments are spins alone, and a site's is that within a sphere whose radius is about 0.4 of its atom's shortest bond.", "A label such as S1 counts that element's sites, in the structure's order.", "The values with spin–orbit coupling rest on a further run, with no atom moved and the spins started along c. All the others leave it out. A small change in an actinide's spin doesn't show that the coupling matters little.", "The polarisation is averaged over about 0.1 eV.", "Few compounds of Pa have been made, so a missing competing phase is likelier than usual.", "A partly filled 5f shell has several states in r²SCAN, and a calculation can end in one that is up to 0.1 eV per atom above the lowest, with another gap and another ranking of the magnetic orders.", "The moments on neptunium are the spins alone, without the orbital moment, which opposes the spin and is usually as large or larger. The real moments on neptunium, and their order, may be quite different, or they may vanish.", "The fillings of the 5f orbitals in these states weren't compared, so some of the difference between them may not be a coupling of the spins.", "r²SCAN+rVV10 can give a metal moments that are too large, or that the real one lacks, and can choose the wrong order."], "caution": "Some of these results are doubtful; see the notes after them.", "structure": {"cell": {"a": 10.454}, "sites": [["Cs", "8c", 0.25, 0.25, 0.25], ["Pa", "2a", 0, 0, 0], ["Np", "6b", 0, 0.5, 0.5], ["S", "12d", 0.25, 0, 0.5], ["S", "12e", 0.2507, 0, 0]], "relaxed_in": "r²SCAN+rVV10", "starting_structure": "a calculated one from the Alexandria database"}, "values": {"magnetic_order": "ferromagnetic", "kind_of_order_is_decided_in_this_method": true, "net_moment_μB_per_formula_unit": 6.0, "magnetisation_T": 0.12, "site_moments_μB": {"Np": [2.81, 2.22], "S1": [-0.17, -0.23], "S2": [-0.07, -0.11]}, "spin_polarisation_at_fermi_level_percent": 100, "whole_band_gap_of_the_insulating_spin_eV": 1.5, "with_spin_orbit": {"sizes_of_spin_moments_μB": {"Np": {"from": 1.97, "to": 2.62}, "S": {"from": 0.06, "to": 0.19}}, "net_spin_moment_μB_per_formula_unit": 5.6}, "without_it_on_the_same_k_points": {"sizes_of_spin_moments_μB": {"Np": {"from": 2.22, "to": 2.8}, "S": {"from": 0.07, "to": 0.23}}, "net_spin_moment_μB_per_formula_unit": 6.0}, "list_of_orders_from_another_structure_or_filling": [{"order": "parallel spins", "energy_meV_per_magnetic_atom": 0}, {"order": "spins opposed in 1/3 of the Np–Np pairs at 5.23 Å and half at 7.39 Å", "energy_meV_per_magnetic_atom": 39}, {"order": "spins opposed in 2/3 of the Np–Np pairs at 5.23 Å and 2/3 at 7.39 Å", "energy_meV_per_magnetic_atom": 62}, {"order": "spins opposed in 1/6 of the Np–Np pairs at 5.23 Å and 1/3 at 7.39 Å", "energy_meV_per_magnetic_atom": 97}, {"order": "spins opposed in all of the Np–Np pairs at 5.23 Å and none at 7.39 Å", "energy_meV_per_magnetic_atom": 217}]}, "ground_state": {"method": "r²SCAN+rVV10", "program": "dft", "energy_above_hull_meV_per_atom": 56}, "notes_on_the_results": {"notes": ["By their coarse meshes of k-points, the list's energies can be several meV off.", "The runs in the list of orders had another structure, spin state or filling of the orbitals than the ground state, so their energies don't measure the coupling of its spins.", "The pairs that S bridges at over 140° are Np–S–Np at 5.23 Å (180°).", "This is the lowest state found from 11 collinear starts. The list's distances and energies, per Np, are from rougher runs with fewer k-points, on the structure to which parallel spins first relaxed. With the two compared states relaxed and with the full k-points, the best other state (spins opposed in 2/3 of the pairs at 5.23 Å and 2/3 at 7.39 Å) lies 23 meV per Np higher. The list leaves out further states, from +121 up.", "Parallel spins gain 28 meV per Np on leaving the crystal's symmetry, under which the electrons share a degenerate level's orbitals equally. That comes from filling some of those orbitals rather than others, together with the distortion, and mostly from the filling if the atoms hardly move.", "Spin–orbit coupling, which the search of orders leaves out, splits an f shell's levels by itself, so the real crystal may gain nothing by distorting.", "A distortion to a lower symmetry shifts atoms by up to 0.06 Å, which is averaged out in the structure that is given. Before that averaging, 2/3 of Np has 6 S (2 at 2.55, 2 at 2.60 and 2 at 2.61 Å) and 1/3 has 6 S (2 at 2.62 and 4 at 2.68 Å).", "It is a half-metal, with its gap in the minority spin. r²SCAN puts the filled 5f levels of protactinium and neptunium too high and the empty ones too low, which can close a gap, and then makes its magnetic order and spin polarisation unreliable.", "Spin–orbit coupling takes the ground state's density of states at the Fermi level from 0.21 to 0.30 per eV per atom."]}}